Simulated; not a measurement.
{"formula": "CuCrZrS4", "space_group": "Cm", "property": "lattice thermal conductivity", "of": {"temperature_K": 600}, "method": {"name": "the phonons' Boltzmann equation with three-phonon, four-phonon and isotope scattering but none by spins, and wave-like tunnelling between branches, on forces from r²SCAN", "program": "The DFT code, phono3py 4.13 and FourPhonon 1.3, with our own scripts for the force constants", "known_error": "In our tests near 300 K, some in PBEsol, crystals that were too anharmonic for this method or had imaginary modes came out at 0.3 to 4 times the measured value."}, "notes": ["The crystal is taken as perfectly ordered, and any mixing of its elements on one kind of site, as in a solid solution, would usually lower the conductivity, and greatly if their masses differ widely.", "The forces are those of the antiferromagnetic state that was calculated, at 0 K. Heat that the spins carry is left out, and so is their scattering of phonons. That scattering would lower the lattice's part, above all where the spins are disordered. In our test at 300 K, MnF₂, MnO and MnTe, and NiO and Fe₂O₃ with a U, came out at 0.7 to 1.4 times their measured conductivities, but Cr₂O₃ at 3.4 times.", "Wavevectors q are in the reciprocal axes of the conventional cell.", "The remaining notes are on the crystal's structure and ground state.", "r²SCAN can choose the wrong magnetic order, or give one to a crystal that really has none."], "caution": "Some of these results are doubtful; see the notes after them.", "structure": {"cell": {"a": 12.549, "b": 3.599, "c": 6.189, "beta": 98.67}, "sites": [["Cu", "2a", 0, 0, 0], ["Cr", "2a", 0.2179, 0, 0.0656], ["Zr", "2a", 0.712, 0, 0.5578], ["S", "2a", 0.0973, 0, 0.7097], ["S", "2a", 0.3265, 0, 0.4224], ["S", "2a", 0.5959, 0, 0.1819], ["S", "2a", 0.8229, 0, 0.9479]], "relaxed_in": "r²SCAN", "starting_structure": "a calculated one from the Alexandria database"}, "values": {"conductivity_W_per_m_K": null}, "ground_state": {"method": "r²SCAN", "program": "dft", "energy_above_hull_meV_per_atom": 52, "magnetic_order": "antiferromagnetic"}, "notes_on_the_results": {"notes": ["The conductivity isn't settled, since at 600 K the calculated widths of its phonons are on average 8.5% of their frequencies, and we trust this perturbation theory only up to 8%. The fitted force constants give no imaginary phonon.", "The solution itself came to 1.63 W/(m K), as a mean over directions. That and the figures below may be far off, and count as no values. In our tests, crystals that were too anharmonic mostly came out at 0.4 to 0.9 times their measured conductivities, but CuI at 4 times. The force constants were fitted to the forces in 100 randomly displaced supercells, with Born charges found by perturbation theory with PBEsol+U, on the crystal as relaxed in that, with a U of 2.8 eV on Cr.", "By direction, the solution came to 1.11 W/(m K) along a, 2.22 along b and 1.54 along c.", "The heat capacity is 2.04 MJ/(m³ K). In displacements as large as classical thermal motion's, the cubic forces are 28% of the harmonic ones. The strongest bonds set that figure, which says little of a loosely held atom. Over all the modes, most of which carry little heat, the phonons' widths are on average 8.5% of their frequencies. Four-phonon collisions make 22% of the scattering of those that carry the heat.", "Half of the heat is carried by phonons below 37 cm⁻¹, and nine tenths below 138, in a spectrum that reaches 396. Half is carried by free paths of over 24 nm, in modes that hold 0.45% of the heat capacity. Half is carried by phonons that are faster than 2.7 km/s, and half by those that live longer than 8.1 ps. These medians follow whichever modes still carry the heat, so more scattering can raise them.", "By frequency, in steps of 20 cm⁻¹ from zero, the shares of the heat are 16, 39, 19, 5, 5, 3, 4, 3, 1 and 1%, with 5% above 200. By branch, counted from the lowest at each wavevector, the first 6 carry 32, 28, 20, 5, 2 and 2%, and the other 15 together 11%.", "These are the 8 modes with the largest shares of the heat on this mesh of 1,530 wavevectors, each with its number of equivalent wavevectors, its frequency, speed and lifetime, and their joint share: branch 2 at q = (0, 1/17, 0), ×2, 17 cm⁻¹, 3.5 km/s, 57 ps, 3.5%; branch 3 at q = (0, 0, 1/9), ×2, 32 cm⁻¹, 5.2 km/s, 19 ps, 3.0%; branch 1 at q = (1/5, 1/17, 0), ×4, 19 cm⁻¹, 3.1 km/s, 30 ps, 2.5%; branch 2 at q = (0, 0, 1/9), ×2, 20 cm⁻¹, 3.1 km/s, 41 ps, 2.2%; branch 3 at q = (1/5, 0, −1/9), ×2, 36 cm⁻¹, 4.7 km/s, 20 ps, 2.2%; branch 2 at q = (1/5, 1/17, 0), ×4, 25 cm⁻¹, 3.2 km/s, 22 ps, 1.9%; branch 3 at q = (1/5, 0, 0), ×2, 28 cm⁻¹, 5.0 km/s, 15 ps, 1.9%; branch 2 at q = (1/5, 0, −1/9), ×2, 22 cm⁻¹, 3.1 km/s, 34 ps, 1.7%. The modes nearest Γ also stand for the longer waves that the mesh misses, so their shares, and those of the lowest frequencies, depend on the mesh. The four-phonon rates are sampled at random, so the lifetime and share of a mode that is scattered mostly that way can be far off.", "It would be 26% higher without four-phonon scattering, the same with one isotope of each element, and the same by relaxation times, which treat every collision as resisting the flow. Tunnelling between modes gives 16% of it, or 0.26 W/(m K), which is left out of the shares of the heat above. Our own correction for the longest sound waves, which phono3py's mesh samples poorly, gives 13% of the conductivity. In grains of 100 nm, whose walls scatter every phonon, it is 1.24 W/(m K), or 76% as much. That includes 0.26 W/(m K) of tunnelling, which was calculated again with the walls' scattering added to the modes' widths. Of the heat in those grains, tunnelling aside, half is carried below 45 cm⁻¹ and nine tenths below 154, and the lowest three branches carry 73%. With tunnelling, the conductivity within such a grain is 0.77 W/(m K) along a, 1.82 along b and 1.14 along c. Tunnelling isn't calculated again for the mean values without four-phonon scattering and with one isotope of each element, but is held at 0.26 W/(m K).", "By the fitted force constants, the lowest optical mode at Γ is 70 cm⁻¹, moving the atoms mostly along b, with 64% of its kinetic energy on Cu and 28% on Zr; and the lowest mode of the waves that double the cell, at the zone-boundary point q = (1, 0, 0), is 35 cm⁻¹, moving the atoms mostly along c, with 36% of its kinetic energy on S, 30% on Zr, 18% on Cu and 16% on Cr. Under 40 cm⁻¹ the fit can be off by tens of cm⁻¹, and can hide a weak instability. A mode can be low because its atoms are heavy, so these shares needn't show which atom is held most loosely.", "At 600 K its phonons are strongly damped. Heat then also shifts their frequencies, which is left out, and can change the value by a third or more.", "A separate calculation of its harmonic spectrum, by frozen waves, found no imaginary mode at its own wavevectors.", "The remaining notes are on the crystal's structure and ground state.", "The crystal lies 52 meV per atom above another structure of this formula, one from the Materials Project in space group Imma.", "Without a U, the gap in r²SCAN of a compound with moments on an open d shell can be several times too narrow."]}, "run_times": {"this_property": ["Drawing of randomly displaced supercells: 1 s on 4 vCPUs (AMD EPYC).", "r²SCAN single point, 104 runs (spin-polarised): from 11 s (42 atoms, 2×2×2 k-mesh) to 2.1 min (70 atoms, 16 k-points) on 16 vCPUs (Intel Xeon), summing to 80 min.", "PBEsol+U single point, 7 runs (14 atoms, spin-polarised): from 8 s to 15 s (both of those: 24 k-points, light settings) on 4 vCPUs (AMD EPYC), summing to 83 s.", "PBEsol+U single point, 2 runs (14 atoms, spin-polarised): 15 s (144 k-points) and 23 s (192 k-points) on 16 vCPUs (Intel Xeon).", "PBEsol+U relaxation (14 atoms, 80 k-points, spin-polarised, 7 steps): 33 s on 16 vCPUs (AMD EPYC).", "PBEsol+U search for the lowest filling of the orbitals (14 atoms, 15 k-points, spin-polarised, light settings): 12 s on 4 vCPUs (AMD EPYC).", "PBEsol+U single point with band energies, 3 runs (14 atoms, 144 k-points, spin-polarised): from 18 s (bands at 11 k-points) to 60 s (bands at 156 k-points) on 16 vCPUs (Intel Xeon), summing to 1.7 min.", "PBEsol+U DFPT permittivity and Born charges with their ground state (14 atoms, 144 k-points, 972-point k-mesh for the density and further k-points of its own for the field's response, spin-polarised): 5.6 min on 32 vCPUs (Intel Xeon).", "phono3py and FourPhonon, phonon Boltzmann transport with three-phonon scattering and randomly sampled four-phonon processes, after a fit of force constants to given forces (7 atoms, 1,530 three-phonon q-points): 5.2 min on 16 vCPUs (AMD EPYC).", "Together these used 27 vCPU-hours."]}}